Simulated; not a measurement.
{"formula": "Ba2CaIn2As4", "space_group": "C2/m", "property": "orbital make-up of the electronic states", "method": {"name": "r²SCAN+rVV10, with Löwdin's projections of the states", "program": "our DFT code", "known_error": "In our tests on 61 crystals, our DFT code and VASP agreed within 0.05 eV on a centre and 1 point on a share nine times in ten, but another choice of orbitals often changes a share by 10 to 60% of itself, and typically moves a centre by 0.1 eV, or by 0.3 for an early metal's d and 0.7 for a metal's p."}, "notes": ["Our DFT code projects the states on free atoms' orbitals, made orthogonal by Löwdin's method, and our own script averages over energy, so counts and shares are approximate.", "A shell's centre is the mean energy of the middle 80% of its filled states, over all its element's atoms, and its marks are the means around their 10% and 90% points. Its count includes its share of the bonds, so a formally empty shell has one too.", "Energies are from the valence-band top, and states are counted down to −17 eV. A shell may have gaps between its marks, so its centre is a mean and needn't be a level. Weight in a distant band can pull a mark far out, and the centre too.", "The shares of the highest filled and the lowest empty state are means over any states that are degenerate with them. Those within 0.3 eV can differ, since a flatter band nearby can outweigh that state.", "The rest of the states lies in shells that aren't named, such as most elements' outer s, or in no orbital, as between the atoms. Most metals' empty p shells aren't projected on, so their neighbours' counts and shares take in part of that weight.", "The empty d shells of Ba and Ca are projected on for the shares, and not for the counts.", "The d shells of Ba and Ca are wide enough to take in part of the neighbours' states, so their weight in the filled states can be too high.", "These states are calculated without spin–orbit coupling, which would split Ba 5p and In 5p."], "caution": "The crystal's structure or ground state is in some doubt; see the notes after the results.", "structure": {"cell": {"a": 16.334, "b": 4.285, "c": 7.789, "beta": 108.65}, "sites": [["Ba", "4i", 0.1224, 0, 0.5502], ["Ca", "2a", 0, 0, 0], ["In", "4i", 0.3339, 0, 0.0109], ["As", "4i", 0.2136, 0, 0.2073], ["As", "4i", 0.4827, 0, 0.2579]], "relaxed_in": "r²SCAN+rVV10", "starting_structure": "a calculated one from the Alexandria database"}, "values": {"filled_shells": {"Ba 5p": {"electrons_per_atom": 6.0, "centre_eV": -13.76, "lower_mark_eV": -14.1, "upper_mark_eV": -13.1}, "In 5s": {"electrons_per_atom": 1.1, "centre_eV": -6.42, "lower_mark_eV": -11.3, "upper_mark_eV": -4.3}, "In 5p": {"electrons_per_atom": 1.8, "centre_eV": null, "lower_mark_eV": null, "upper_mark_eV": -1.9}, "As 4s": {"electrons_per_atom": 1.7, "centre_eV": -10.22, "lower_mark_eV": -11.9, "upper_mark_eV": -6.6}, "As 4p": {"electrons_per_atom": 4.3, "centre_eV": -2.14, "lower_mark_eV": -4.8, "upper_mark_eV": -0.7}}, "shares_within_0.3_eV_of_the_valence_band_top_percent": {"As 4p": 76, "Ba 5d": 11, "Ca 3d": 4, "In 5p": 2, "In 5s": 2, "As 4s": 1, "the rest": 4}, "shares_within_0.3_eV_of_the_conduction_band_bottom_percent": {"In 5s": 32, "Ba 5d": 21, "As 4p": 19, "In 5p": 11, "As 4s": 5, "Ca 3d": 2, "the rest": 9}, "shares_of_the_highest_filled_state_percent": {"As 4p": 81, "Ba 5d": 10, "In 5p": 4, "In 5s": 1, "the rest": 3}, "shares_of_the_lowest_empty_state_percent": {"In 5s": 38, "Ba 5d": 20, "As 4p": 15, "In 5p": 8, "As 4s": 7, "Ca 3d": 1, "the rest": 12}}, "ground_state": {"method": "r²SCAN+rVV10", "program": "our DFT code", "energy_above_hull_meV_per_atom": 8, "magnetic_order": "none"}, "notes_on_the_results": {"notes": ["Part of In 5p lies far down, among the s bands, which pull its lower mark down to −11.2 eV, and can pull its centre too, which comes out at −4.96 eV, so neither is given as a value.", "The highest energy at which Ba 5p holds most of the states is −13.44 eV, and the next band begins 1.40 eV above that.", "The remaining notes are on the crystal's structure and ground state.", "In r²SCAN+rVV10, a gap as narrow as this crystal's is often half the real one, or less."]}, "run_times": {"this_property": ["Our DFT code, r²SCAN+rVV10 single point with density of states, 2 runs (9 atoms, 196 k-points, 1,568-point k-mesh for the density of states): 47 to 48 s each on 16 vCPUs (AMD EPYC).", "Of these, the runs added for the analysis of the shells (methods run: r²SCAN+rVV10) used 13 vCPU-minutes.", "Of these, the runs added for the analysis of the band edges (methods run: r²SCAN+rVV10) used 13 vCPU-minutes.", "A calculation may also rest on runs that weren't added for it."]}}